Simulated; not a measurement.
{"title": "W dissolved in RuAl", "series": ["Guests in RuAl, on the Al site", "Guests in RuAl, on the Ru site", "W in intermetallic compounds, on a host atom's site"], "method": "Plane-wave PAW DFT in our DFT code, in a neutral periodic cell of the ideal crystal, of fixed size, at 0 K, with no zero-point energy or spin–orbit coupling. The learned potentials PET-MAD-S 1.6 and PET-OMat-S 1.0 proposed starting structures, and give none of the values. r²SCAN relaxed them with quicker settings: a 2×2×2 k-mesh, a smearing of 0.2 eV, coarser grids, larger cores for a host's late metals, and plane waves that fade out around 390 eV. r²SCAN's energies are single points at those structures, on a 5×5×5 mesh (interpolated from a coarser one) with that cutoff at 450 eV and a search for lower electronic and magnetic states, and are extrapolated from a smearing of 0.1 eV to none. PBEsol, RPBE and optB86b-vdW gave single points on the coarse mesh, with spin only where r²SCAN has moments and with those structures stretched to each one's own lattice, and take r²SCAN's correction for the mesh.", "definitions": "A solution energy is that of putting one guest atom in the crystal, and is positive where that costs energy. The guest comes from body-centred cubic W. A removed host atom goes to a reservoir at either of two limits. Each is where the host meets that pure element (hexagonal close-packed Ru; face-centred cubic Al) or, if that comes first, where the other element's vacancies cost nothing. Each method has its own limits, which are named as in r²SCAN. These are outer bounds, which ignore antisites, the host's other compounds and any that the guest would form. A relaxation volume is by how much the defect would swell a free crystal, from the cell's pressure. The strain energy is roughly what that swelling would take off the solution energy, and hasn't been taken off. A route's highest saddle includes the making of any vacancy, and so is its activation energy in equilibrium, along its easiest direction. Routes and sites that aren't listed aren't compared, and may be lower.", "known_errors": "These solution energies haven't been checked against measurements. In compounds, activation energies were on average 51% off the measured ones, and 9 of 10 were too high. That misses our mark for the values. In tests, a final mesh 1.6 times as dense moved 9 solution energies by 0.03 eV on average (0.9% of their size, and 0.06 eV at most). Cells of twice the size moved 15 solution energies by 0.05 eV on average (1.4% of their size, and 0.19 eV at most). VASP in our DFT code's place moved 9 solution energies by 0.01 eV on average (0.3% of their size, and 0.03 eV at most).", "doubts": ["Some of these results are doubtful; see the notes after them."], "host": {"name": "RuAl", "structure": "CsCl type", "space_group": "Pm-3m (221)", "r²SCAN lattice constants, Å": [2.983, 2.983, 2.983], "r²SCAN bulk modulus, GPa": 220, "supercell": "108 sites, at least 12.66 Å from their images", "formation energy, eV per atom": {"r²SCAN": -0.71, "PBEsol": -0.63, "RPBE": -0.63, "optB86b-vdW": -0.63}, "r²SCAN mean Bader charges, e": {"Ru": -2.12, "Al": 2.12}, "r²SCAN chemical potentials, in eV from the pure elements'": {"Ru-rich": {"Ru": 0.0, "Al": -1.42}, "Al-rich": {"Ru": -1.42, "Al": 0.0}}}, "sites": {"on the Ru site": {"solution energy, eV": {"against pure Ru": {"r²SCAN": 1.41, "PBEsol": 1.45, "RPBE": 1.37, "optB86b-vdW": 1.4}, "Ru-rich": {"r²SCAN": 1.41, "PBEsol": 1.45, "RPBE": 1.37, "optB86b-vdW": 1.4}, "Al-rich": {"r²SCAN": -0.01, "PBEsol": 0.2, "RPBE": 0.1, "optB86b-vdW": 0.14}}, "agreement": "r²SCAN, PBEsol, RPBE and optB86b-vdW put its value against pure Ru from 1.37 to 1.45 eV, a spread of 6% of r²SCAN's value.", "in r²SCAN": {"guest's nearest atoms' distances, Å": {"Ru": [2.63, 2.65, 2.72, 2.99, 3.03, 3.05], "Al": [2.65, 2.7, 2.72, 2.72, 2.76, 2.77, 2.78, 2.82]}, "guest's Bader charge, e": -0.3, "guest's Bader volume, Å³": 18.4, "guest's moment, μB": 0.0, "relaxation volume, Å³": 5.1, "those distances in the perfect crystal, Å": {"Al": [2.58, 2.58, 2.58, 2.58, 2.58, 2.58, 2.58, 2.58], "Ru": [2.98, 2.98, 2.98, 2.98, 2.98, 2.98]}, "guest's distance from the site, Å": 0.2, "largest move of a host atom, Å": 0.26, "strain energy of the fixed cell, eV": 0.01, "atoms around the guest (x y z from it, Å)": "Ru -0.11 -2.63 0.08; Ru 2.65 0.12 0.08; Al 1.52 -1.51 -1.57; Al 1.47 -1.46 1.73; Ru -0.12 0.12 -2.71; Al -1.75 -1.44 -1.50; Al 1.45 1.76 -1.50; Al -1.71 -1.40 1.66; Al 1.41 1.71 1.66; Al -1.68 1.69 -1.44; Al -1.64 1.65 1.60; Ru -0.12 0.13 2.98; Ru -3.03 0.13 0.08; Ru -0.12 3.04 0.08"}}, "on the Al site": {"solution energy, eV": {"against pure Al": {"r²SCAN": 0.27, "PBEsol": 0.33, "RPBE": 0.31, "optB86b-vdW": 0.35}, "Ru-rich": {"r²SCAN": -1.16, "PBEsol": -0.92, "RPBE": -0.95, "optB86b-vdW": -0.91}, "Al-rich": {"r²SCAN": 0.27, "PBEsol": 0.33, "RPBE": 0.31, "optB86b-vdW": 0.35}}, "agreement": "r²SCAN, PBEsol, RPBE and optB86b-vdW put its value against pure Al from 0.27 to 0.35 eV, a spread of 30% of r²SCAN's value.", "in r²SCAN": {"guest's nearest atoms' distances, Å": {"Ru": [2.59, 2.59, 2.59, 2.59, 2.59, 2.59, 2.59, 2.59], "Al": [3.0, 3.0, 3.0, 3.0, 3.01, 3.01]}, "guest's Bader charge, e": 0.91, "guest's Bader volume, Å³": 13.2, "guest's moment, μB": 0.0, "relaxation volume, Å³": 3.4, "those distances in the perfect crystal, Å": {"Ru": [2.58, 2.58, 2.58, 2.58, 2.58, 2.58, 2.58, 2.58], "Al": [2.98, 2.98, 2.98, 2.98, 2.98, 2.98]}, "guest's distance from the site, Å": 0.0, "largest move of a host atom, Å": 0.03, "strain energy of the fixed cell, eV": 0.01, "atoms around the guest (x y z from it, Å)": "Ru -1.50 -1.50 1.50; Ru 1.50 -1.50 1.50; Ru -1.50 1.50 1.50; Ru -1.50 1.50 -1.50; Ru -1.50 -1.50 -1.50; Ru 1.50 -1.50 -1.50; Ru 1.50 1.50 1.50; Ru 1.50 1.50 -1.50; Al -3.00 0.00 0.00; Al 0.00 -3.00 0.00; Al 3.00 0.00 0.00; Al 0.00 3.00 0.00; Al 0.00 0.00 3.01; Al 0.00 0.00 -3.01"}}}, "compared": {"Ru-rich": {"lowest of these sites": {"r²SCAN": "Al site", "PBEsol": "Al site", "RPBE": "Al site", "optB86b-vdW": "Al site"}, "each route's highest saddle over the guest on its lowest site, eV": {"by Ru vacancies": {"r²SCAN": 6.11, "PBEsol": 6.16, "RPBE": 5.71, "optB86b-vdW": 5.92}, "by Al vacancies": {"r²SCAN": 7.15, "PBEsol": 7.11, "RPBE": 6.5, "optB86b-vdW": 6.81}}, "lowest of these routes": {"r²SCAN": "by Ru vacancies", "PBEsol": "by Ru vacancies", "RPBE": "by Ru vacancies", "optB86b-vdW": "by Ru vacancies"}}, "Al-rich": {"lowest of these sites": {"r²SCAN": "Ru site", "PBEsol": "Ru site", "RPBE": "Ru site", "optB86b-vdW": "Ru site"}, "each route's highest saddle over the guest on its lowest site, or in a pair with a vacancy where that lies lower, eV": {"by Ru vacancies": {"PBEsol": 2.78, "RPBE": 2.49, "optB86b-vdW": 2.61}, "by Al vacancies": {"r²SCAN": 9.38, "PBEsol": 8.73, "RPBE": 8.34, "optB86b-vdW": 8.53}}, "such a pair's depth under the lowest site, with its vacancy paid for and with no clusters, eV": {"on Ru sites": {"PBEsol": 0.24, "RPBE": 0.37, "optB86b-vdW": 0.26}}, "lowest of these routes": {"r²SCAN": "by Ru vacancies", "PBEsol": "by Ru vacancies", "RPBE": "by Ru vacancies", "optB86b-vdW": "by Ru vacancies"}}}, "notes_on_the_results": {"doubts": ["The route by Ru vacancies has doubts, which its own record lists.", "The route by Al vacancies has doubts, which its own record lists."]}, "run_times": ["r²SCAN relaxation of the perfect supercell, in our DFT code (108 atoms): 33 s on 16 vCPUs (AMD EPYC).", "r²SCAN single points at the full cutoff, on the fine mesh with a search for lower electronic states, and on the coarse mesh, in our DFT code, 3 runs (108 atoms): 963 to 1,876 s each on 16 vCPUs (AMD EPYC).", "single points in PBEsol, RPBE, optB86b-vdW, in our DFT code, 3 runs (108 atoms): 70 to 147 s each on 8 vCPUs (AMD EPYC).", "relaxations of a reference crystal or molecule in each functional, in our DFT code, 8 runs (1 to 4 atoms): 5 to 14 s each on 8 vCPUs (AMD EPYC).", "a search for single sites' forms with the learned potential PET-MAD-S 1.6, which only proposes structures, 2 runs (108 atoms): 64 to 95 s each on 4 vCPUs (AMD EPYC).", "r²SCAN relaxations of one site, in our DFT code, 2 runs (108 atoms): 113 to 123 s each on 8 vCPUs (AMD EPYC, Intel Xeon)."]}